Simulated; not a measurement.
{"formula": "NiSi2P3", "space_group": "Imm2", "property": "Bader charges", "method": {"name": "r²SCAN, with Bader's analysis of the density", "program": "our DFT code", "known_error": "In our tests on over 100 crystals, our DFT code's and VASP's mean charges of an element differed by 0.01 e in the median, and by about 0.3 e at most, in perchlorates, where our DFT code's match a calculation with all the electrons."}, "notes": ["Sites are numbered by element in the order of the structure's list, and are given only where an element's atoms differ by 0.05 e or more.", "A Bader charge is not an oxidation state: in a salt it's usually smaller, and in an alloy it also counts how the atoms share the space.", "Our own script averages the atoms' charges, and gives any maximum of the density on a bond between two like atoms of a non-metal or metalloid to those atoms.", "Electrons between the atoms, as in an electride, count as an atom's unless the density has a maximum there."], "structure": {"cell": {"a": 3.516, "b": 11.079, "c": 5.28}, "sites": [["Ni", "2a", 0, 0, 0], ["Si", "4d", 0, 0.3352, 0.01], ["P", "2b", 0, 0.5, 0.2595], ["P", "4d", 0, 0.1618, 0.241]], "relaxed_in": "r²SCAN", "starting_structure": "a calculated one from the Materials Project"}, "values": {"mean_charges_e": {"Ni": 0.13, "Si": 2.02, "P": -1.39}, "charges_of_unlike_sites_e": {"P1": -1.1, "P2": -1.53}, "mean_basin_volumes_Å3": {"Ni": 13.6, "Si": 9.0, "P": 23.7}}, "ground_state": {"method": "r²SCAN", "program": "our DFT code", "energy_above_hull_meV_per_atom": 5, "magnetic_order": "none"}, "run_times": {"this_property": ["Our DFT code, r²SCAN single point with Bader charges (6 atoms, 960 k-points): 18 s on 4 vCPUs (AMD EPYC)."]}}